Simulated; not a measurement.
{"formula": "CoSn", "space_group": "P6_3/mmc", "property": "magnetocrystalline anisotropy and orbital moments", "method": {"name": "r²SCAN with spin–orbit coupling, in the projected form, by second variation, summed by tetrahedra, without the spins' canting", "program": "dft", "known_error": "On 20 ferromagnetic metals in our tests, given their measured structures and orders, it had the measured easy direction for 16 and the anisotropy constant within a factor of two for 10, but another order can reverse its sign. r²SCAN has no unique form for spins that can tilt. On 60 random magnets with small cells, in the DFT code but with smearing, older PAW data and coarser k-meshes, the spin–orbit part in its multicollinear form, which we trust less, differed from the projected form's by a median of 21%, and had the other sign for 6."}, "notes": ["The anisotropy is for 0 K, and includes the dipolar energy. We haven't tested the orbital moments against measurements.", "The remaining notes are on the crystal's structure and ground state.", "r²SCAN puts the magnetic metals Cr, Fe and Co too low in energy beside many of their compounds, so one that has been made can seem unstable, most of all where that element is among its competing phases. r²SCAN puts grey tin, the reference for Sn, about 0.1 eV per atom too far below white tin, the metal (against the real difference in Mehl et al., arXiv:2010.07168). So a metal's formation energy can be about 0.1 eV too high for each Sn atom, as our fit to measured intermetallics also finds, with a wide scatter. That changes its energy above the hull only where elemental Sn is a competing phase.", "r²SCAN can give a metal moments that are too large, or that the real one lacks, and can choose the wrong order."], "caution": "The crystal's structure or ground state is in some doubt; see the notes after the results.", "structure": {"cell": {"a": 4.069, "c": 4.827}, "sites": [["Co", "2a", 0, 0, 0], ["Sn", "2c", "1/3", "2/3", 0.25]], "relaxed_in": "r²SCAN", "starting_structure": "a calculated one from the Alexandria database"}, "values": {"anisotropy_constant_MJ_per_m3": 0.28, "anisotropy_energy_meV_per_magnetic_atom": 0.06, "easy_axis": "[210]", "hard_axis": "c", "direction_is_clear_of_the_k_point_error": true, "orbital_moments_μB": {"spins along [210]": {"Co": 0.085, "Sn": 0.0}, "spins along b": {"Co": 0.086, "Sn": -0.003}}}, "ground_state": {"method": "r²SCAN", "program": "dft", "energy_above_hull_meV_per_atom": 86, "magnetic_order": "antiferromagnetic", "kind_of_order_is_decided_in_this_method": false}, "notes_on_the_results": {"notes": ["In the calculated order, spins are parallel out to 2.41 Å, and opposed in 2/3 of the Co–Co pairs at 4.07 Å and in 2/3 at 4.73 Å. The real crystal's pattern can be another.", "Spin–orbit coupling is added to the collinear state by second variation. In r²SCAN the spin moments within atomic spheres are Co ±1.35 μB.", "The easiest direction is [210]. Spins along b cost 0.060 meV per magnetic atom more, and along c, the hardest, 0.201. The barrier between the first two is K = 0.277 MJ/m³, to within about 0.027 from the k-points and how they are summed. The order has less symmetry than the crystal, and this is for the domain whose spins are reversed by the shortest step along [110] and kept by that along b.", "In meV per magnetic atom, the energy along b less that along [210] is made of +0.055 from spin–orbit coupling in second variation with smearing, −0.002 from removing the smearing and +0.006 from the dipolar fields between the atoms (without a sample's shape). Half the change in each element's spin–orbit energy is Co −0.022, Sn +0.080. That splits what two elements cause together equally between them, and would add up to the first part if second order were exact.", "Orbital moments are means over a site's atoms, projected on orthogonalised (Löwdin) atomic orbitals, in second variation, and positive where parallel to the atom's spin.", "The dipolar part is summed over the spin density of the run without spin–orbit coupling. It leaves out each atom's field on itself, taking an atom to be all the points that lie nearest to it. With touching spheres as the atoms, it would be +0.007 meV per magnetic atom, in place of +0.006.", "In its projected form, r²SCAN sees the spin density only along the direction that is being tested, so a tilt of the spins away from that direction has no exchange field. Symmetry lets the spins cant when they lie along some of these directions. The projected form leaves out the energy of that canting, which can exceed the whole anisotropy, and reverse its sign.", "The finest k-mesh has 1,536 points. The directions' energies are summed on it by tetrahedra, which have no smearing but converge more slowly with the k-mesh. The density, the spin and orbital moments and the elements' shares have a Gaussian smearing of 0.1 eV. The PAW data and the cutoff, of 561 eV, are the defaults of the DFT code.", "The remaining notes are on the crystal's structure and ground state.", "The magnetic order is undecided, since the lowest states are too close to rank with confidence.", "In its magnetic order, a distortion shifts atoms by up to 0.03 Å, which is averaged out in the structure that is given."]}, "run_times": {"this_property": ["r²SCAN single point (16 atoms, 192 k-points, spin-polarised): 29 s on 8 vCPUs (Intel Xeon).", "NumPy and SciPy, dipolar sum over the spin density: 4 s on 8 vCPUs (Intel Xeon).", "r²SCAN single point with force-theorem magnetic anisotropy, continued from the converged state (16 atoms, 192 k-points, 1,536-point k-mesh for the non-self-consistent bands, spin-polarised): 6.3 min on 8 vCPUs (Intel Xeon).", "Together these used 55 vCPU-minutes."]}}